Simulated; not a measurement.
{"formula": "V2CoRhGe2", "space_group": "Pm", "property": "spin–orbit splittings at the band edges", "method": {"name": "r²SCAN with spin–orbit coupling", "program": "dft", "known_error": "In our tests on 11 semiconductors with no atom heavier than tellurium, r²SCAN's split-off energies were typically 5% under the measured ones (in Carrier and Wei, arXiv:cond-mat/0403409), while its gaps are usually too narrow, and its spin splittings have had only one test against measurement (Sakano et al., arXiv:1205.3005)."}, "notes": ["The bands, and so the gap, were made self-consistent with spin–orbit coupling, with no atom moved.", "The remaining notes are on the crystal's structure and ground state.", "r²SCAN puts the magnetic metals Cr, Fe and Co too low in energy beside many of their compounds, so one that has been made can seem unstable, most of all where that element is among its competing phases.", "In an intermetallic compound, boride, carbide or silicide of a transition metal, the gap in r²SCAN can be too wide as well as too narrow."], "values": {"r²SCAN_gap_without_the_coupling_eV": 0.61, "r²SCAN_gap_with_the_coupling_eV": 0.61, "valence_top_at": "Γ", "conduction_bottom_at": "Γ", "valence_spin_splitting_meV": 0, "valence_spin_splitting_coefficient_α_eV_Å": "under 0.05", "conduction_spin_splitting_meV": 0, "conduction_spin_splitting_coefficient_α_eV_Å": "under 0.05"}, "structure": {"cell": {"a": 6.893, "b": 3.957, "c": 13.185, "beta": 99.64}, "sites": [["V", "1a", 0, 0, 0], ["V", "1a", 0.2397, 0, 0.7494], ["V", "1a", 0.4867, 0, 0.4854], ["V", "1a", 0.7526, 0, 0.2478], ["V", "1b", 0.2335, 0.5, 0.2458], ["V", "1b", 0.4777, 0.5, 0.9927], ["V", "1b", 0.7378, 0.5, 0.7443], ["V", "1b", 0.9878, 0.5, 0.4855], ["Co", "1a", 0.055, 0, 0.1846], ["Co", "1a", 0.2983, 0, 0.9332], ["Co", "1a", 0.8037, 0, 0.4268], ["Co", "1b", 0.2998, 0.5, 0.4257], ["Rh", "1a", 0.5494, 0, 0.6791], ["Rh", "1b", 0.0508, 0.5, 0.6807], ["Rh", "1b", 0.5537, 0.5, 0.1825], ["Rh", "1b", 0.8023, 0.5, 0.9341], ["Ge", "1a", 0.1169, 0, 0.3683], ["Ge", "1a", 0.3556, 0, 0.1178], ["Ge", "1a", 0.6028, 0, 0.8714], ["Ge", "1a", 0.8604, 0, 0.6076], ["Ge", "1b", 0.122, 0.5, 0.8728], ["Ge", "1b", 0.3583, 0.5, 0.6071], ["Ge", "1b", 0.6167, 0.5, 0.3727], ["Ge", "1b", 0.8774, 0.5, 0.1245]], "relaxed_in": "r²SCAN", "starting_structure": "a calculated one from the Open Quantum Materials Database"}, "ground_state": {"method": "r²SCAN", "program": "dft", "energy_above_hull_meV_per_atom": 38, "magnetic_order": "none"}, "notes_on_the_results": {"notes": ["Without the coupling, neither edge is a threefold level that lies clear of the other bands, so no split-off energy is given.", "Spins at the valence edge: the band's two branches lie within 1 meV of each other. Near Γ they have no splitting that is linear in k, or one with a coefficient under 0.05 eV Å. The fit gives about 0.016, which is too small to be resolved here.", "Spins at the conduction edge: the band's two branches lie within 1 meV of each other. Near Γ they have no splitting that is linear in k, or one with a coefficient under 0.05 eV Å. The fit gives about 0.017, which is too small to be resolved here."]}, "run_times": {"this_property": ["r²SCAN+SOC single point with band energies (24 atoms, 40 k-points, with a search for the band edges over many further k-points): 4.8 min on 16 vCPUs (AMD EPYC)."]}}